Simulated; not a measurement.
{"formula": "CsCuNiF5", "space_group": "Imma", "property": "band gap", "method": {"name": "HSE06, without phonons or spin–orbit coupling", "program": "dft", "known_error": "In our tests on 44 magnetic insulators of 3d metals, HSE06 missed the measured gap, mostly an edge of absorption, by 0.7 eV on average, and was usually too wide."}, "notes": ["The least direct gap is taken within one spin.", "Excitations within a partly filled d shell can absorb light far below this gap.", "Coordinates of k are in the reciprocal axes of the conventional cell.", "The remaining notes are on the crystal's structure and ground state.", "r²SCAN+U can choose the wrong magnetic order, or give one to a crystal that really has none."], "structure": {"cell": {"a": 6.419, "b": 7.439, "c": 10.349}, "sites": [["Cs", "4e", 0, 0.25, 0.6202], ["Cu", "4c", 0.25, 0.25, 0.25], ["Ni", "4a", 0, 0, 0], ["F", "4e", 0, 0.25, 0.9248], ["F", "16j", 0.2255, 0.0723, 0.1238]], "relaxed_in": "r²SCAN+U (U = 2.4 eV on Ni)", "starting_structure": "a guess, made by putting other elements into another crystal's structure, and relaxing or resizing it with learned potentials"}, "values": {"band_gap_eV": 4.05, "gap_type": "between opposite spins", "valence_top_at": "Γ", "conduction_bottom_at": "zone-boundary point k = (0, 0, 1)", "least_direct_gap_eV": 4.23, "least_direct_gap_at": "zone-boundary point k = (0, 0, 1)", "sizes_of_the_largest_moments_within_atomic_spheres_μB": {"Ni": 1.76, "Cu": 0.78}}, "ground_state": {"method": "r²SCAN+U", "program": "dft", "energy_above_hull_meV_per_atom": 0, "band_gap_eV": 2.05, "magnetic_order": "ferrimagnetic"}, "notes_on_the_results": {"notes": ["The valence top is in the minority spin, and the conduction bottom in the other."]}, "run_times": {"this_property": ["HSE06 single point with band energies (16 atoms, 36 k-points, bands at 4 k-points, spin-polarised): 77 s on 16 vCPUs (Intel Xeon)."]}}